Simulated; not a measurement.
{"material": "RuO₂ on InGaAs₂(001)", "family": "semiconductors under one contact", "design": {"semiconductor": "InGaAs2", "face": "(001)", "contact": "RuO2"}, "name": "RuO₂ on InGaAs₂(001)", "semiconductor": "InGaAs2", "semiconductor_face": "(001)", "contact": "RuO2", "contact_structure": "rutile type", "contact_space_group": "P4_2/mnm", "spin": "none, so any magnetic order is left out", "terminating_element": null, "segregated_element": null, "method": "Periodic cells of alternating semiconductor and contact, each with two interfaces and its own orientation of the contact, which takes the strain. The learned potential PET-MAD chose each cell's endings and arrangement. Our DFT code then relaxed all but the semiconductor's middle in r²SCAN (PAW, 480 eV). A barrier joins r²SCAN's Fermi level to the bulk's HSE06 band edges through the electrostatic potential in that middle, with spin–orbit coupling in the valence edge. It and the interface energy are means of the cell's two interfaces. The interface energy is against the bulk semiconductor and the strained contact, whose strain energy is the learned potential's, at the chemical potentials given, which are in the middle of any range that is left free, and against the pure element for any added atoms. That with no reservoir has each cell at the potentials that favour it least, of those that the two crystals allow with the difference between the two mixed elements held as given. A relaxation has settled once its forces are under 0.12 eV/Å and the next step promises under 0.03 eV, or once they are under 0.35 eV/Å and two steps have gained under 0.03 eV.", "check_against_measurements": {"summary": "The calculated electron barriers were compared with 84 published values, for cleanly laid metals and a few silicides on 16 semiconductors, and their difference between two semiconductors under one contact was 0.42 eV off (root mean square), or 0.38 eV without two partly finished cases. Diamond, SiC, GaN and ZnO were then set aside, as their barriers had been 0.6 to 1.2 eV off in separate checks of changing the contact, and on the other eleven it was 0.30 eV off, against 0.58 eV for predicting none, with barriers that were 0.16 eV too low on average, and nearly 0.4 eV on ZnS, ZnTe and CdTe. The difference between two contacts on one III–V crystal was worse than predicting none, and so was that between two nitrides or other such compounds on Si or Ge. On Ge, counting a later comparison, six of the seven contacts that were calculated under 0.35 eV measure 0.49 to 0.60. The ordered alloys, InAs, GaSb, AlSb, AlP, BP, BAs, BeTe, CdSe, the polar faces of CdS, compound contacts on any of these but Si and Ge, hole barriers, interface energies and the effect of changing the face are unchecked.", "properties": {"electron barrier": {"bar": "missed, with an error in a change of 0.42 eV, against a bar of 0.40 and 1.50 for predicting no change, once two partly finished cases are counted", "least_change_taken_as_resolved": "0.45 eV"}}, "failed": {"a barrier's change between two contacts on one III–V crystal": "an error in a change of 0.22 eV, against a bar of 0.40 and 0.17 for predicting no change", "a barrier's change between two nitrides or other such compounds on Si or Ge": "an error in a change of 0.36 eV, against a bar of 0.40 and 0.26 for predicting no change"}}, "notes": ["arsenic's chemical potential is against its layers as r²SCAN relaxed them, which lie much further apart than in grey arsenic", "every interface is clean and at 0 K; the search lets the outer 3 to 4 Å of each crystal mix, which for a reactive metal can take up most or all of the contact, as that may be only 11 Å thick", "the search is short and can miss the lowest arrangement, and the barriers have no image lowering or band bending", "the k-mesh is shifted to leave out the zone's centre, so states at a band's very edge aren't sampled; a negative barrier means that the Fermi level lies in the band, and its size is rough", "VASP supplied the band edges' small steps from the k-mesh to the true extrema, and the spin–orbit shift", "the two mixed elements' chemical potentials differ as the energies of formation of InAs and GaAs do, or as nearly as the contact allows", "InGaAs₂ is an ordered crystal, which stands for the alloy with equal parts"], "caution": "Some of these results are doubtful; see the notes after them.", "electron_barrier_eV": 0.2, "hole_barrier_eV": 0.32, "hse06_band_gap_eV": 0.52, "interface_energy_J_per_m2": -1.41, "interface_energy_with_no_reservoir_J_per_m2": 0.11, "values_are": "means over the cells", "cells_without_a_result": 0, "barrier_standard_error_eV": 0.2, "barrier_standard_error_is": "from these cells' scatter", "chemical_potentials_against_the_elements_eV": {"In": -0.36, "Ga": -0.49, "As": -0.36, "Ru": -1.77, "O": -0.89}, "cells": [{"contact_face": "(100)", "contact_strains_percent": [-1.6, -5.5], "area_angstrom2": 51.8, "formula": "As25Ga15In12O59Ru24", "electron_barrier_eV": 0.0, "hole_barrier_eV": 0.52, "interface_energy_J_per_m2": -1.65, "k_mesh": [6, 4, 1], "largest_force_eV_per_angstrom": 0.114, "relaxation_settled": true, "thickest_mixed_layer_angstrom": 2.9, "contact_atoms": 83, "contact_atoms_over_3.6_angstrom_from_the_semiconductors": 48, "structure_from_the_learned_potential": {"lattice_angstrom": [[4.154, 4.154, 0.0], [-8.308, 4.154, 0.0], [-4.519, -0.104, 41.628]], "species": ["O", "O", "O", "O", "O", "O", "O", "O", "Ru", "Ru", "Ru", "Ru", "O", "O", "O", "O", "O", "O", "O", "O", "Ga", "Ga", "As", "Ga", "O", "As", "As", "As", "In", "In", "In", "As", "As", "As", "Ga", "Ga", "Ga", "As", "As", "As", "In", "In", "In", "As", "As", "As", "Ga", "Ga", "Ga", "As", "As", "As", "In", "In", "In", "As", "As", "As", "Ga", "Ga", "Ga", "As", "As", "As", "In", "In", "In", "O", "As", "O", "As", "As", "Ga", "Ga", "Ga", "O", "O", "O", "O", "O", "O", "O", "O", "Ru", "Ru", "Ru", "Ru", "O", "O", "O", "O", "O", "O", "O", "O", "Ru", "Ru", "Ru", "Ru", "O", "O", "O", "O", "O", "O", "O", "O", "Ru", "Ru", "Ru", "Ru", "O", "O", "O", "O", "O", "O", "O", "O", "Ru", "Ru", "Ru", "Ru", "O", "O", "O", "O", "O", "O", "O", "O", "Ru", "Ru", "Ru", "Ru"], "cartesian_positions_angstrom": [[-5.571, 5.598, -17.953], [-2.511, 2.459, -17.921], [-3.551, 7.676, -17.92], [-0.352, 4.551, -17.946], [-5.141, 3.055, -17.323], [2.175, 4.056, -17.298], [-2.934, 5.031, -17.295], [0.144, 1.912, -17.214], [-3.4, 3.284, -16.469], [-1.179, 5.472, -16.476], [1.909, 2.308, -16.451], [-0.252, 0.161, -16.418], [-1.619, 3.695, -15.771], [-6.809, 4.722, -15.582], [-4.589, 6.664, -15.532], [0.495, 5.748, -15.373], [-4.146, 4.235, -14.775], [-2.11, 6.25, -14.731], [1.062, 3.03, -14.688], [-0.996, 0.964, -14.595], [-0.729, 2.764, -14.488], [-5.924, 3.884, -14.196], [-3.768, 5.873, -14.166], [1.433, 4.734, -14.14], [-1.635, 3.566, -13.103], [-5.425, 4.22, -11.861], [1.205, 4.35, -11.688], [-1.248, 4.11, -11.488], [1.966, 2.046, -10.449], [-2.128, 6.418, -10.392], [-2.11, 2.076, -10.009], [-4.214, 6.264, -8.787], [0.069, 2.017, -8.605], [-0.119, 6.268, -8.598], [-4.166, 4.206, -7.311], [0.032, -0.058, -7.286], [0.01, 4.158, -7.268], [-6.217, 4.158, -5.913], [2.098, 4.148, -5.925], [-2.088, 4.157, -5.934], [-2.077, 6.231, -4.323], [2.077, 2.077, -4.323], [-2.077, 2.077, -4.323], [0.0, 6.231, -2.726], [-4.154, 6.231, -2.726], [0.0, 2.077, -2.726], [-4.154, 4.154, -1.363], [0.0, 0.0, -1.363], [0.0, 4.154, -1.363], [-6.231, 4.154, 0.0], [2.077, 4.154, 0.0], [-2.077, 4.154, 0.0], [-2.077, 6.231, 1.597], [2.077, 2.077, 1.597], [-2.077, 2.077, 1.597], [0.0, 6.231, 3.195], [-4.154, 6.231, 3.195], [0.0, 2.077, 3.195], [-4.154, 4.154, 4.557], [0.0, 0.0, 4.557], [0.0, 4.154, 4.557], [-6.24, 4.191, 5.972], [2.088, 4.125, 5.928], [-2.08, 4.154, 5.9], [-2.208, 6.206, 7.472], [-1.614, 2.08, 7.386], [1.906, 2.122, 7.618], [0.079, 2.208, 8.489], [-4.258, 6.065, 9.16], [-2.751, 1.914, 9.236], [-0.419, 6.155, 9.457], [2.648, 5.278, 10.634], [-4.587, 4.118, 10.813], [-0.574, 4.415, 11.211], [-3.649, 7.169, 11.31], [1.243, 4.661, 11.639], [-0.976, 2.6, 11.553], [-1.98, 7.746, 11.737], [-4.114, 5.548, 11.992], [-4.664, 8.392, 12.313], [-3.604, 3.139, 12.29], [-6.679, 6.236, 12.35], [-1.492, 5.149, 12.631], [1.944, 3.666, 13.359], [0.029, 1.806, 13.334], [-1.055, 6.936, 13.41], [-3.245, 4.682, 13.499], [2.427, 5.417, 14.156], [-2.776, 6.46, 14.275], [0.257, 3.48, 14.303], [-4.971, 4.47, 14.342], [-7.527, 5.018, 14.82], [-5.443, 7.022, 14.876], [-0.207, 6.034, 14.864], [-2.278, 3.847, 14.944], [-3.705, 7.433, 15.717], [-2.652, 2.134, 15.737], [-5.871, 5.353, 15.795], [-0.592, 4.341, 15.797], [1.137, 4.632, 16.675], [-2.013, 7.78, 16.656], [-0.981, 2.6, 16.611], [-4.138, 5.742, 16.609], [-4.597, 8.298, 17.203], [-3.545, 3.067, 17.211], [-6.72, 6.244, 17.297], [-1.52, 5.212, 17.27], [2.034, 3.783, 18.158], [-1.089, 6.905, 18.122], [-0.128, 1.684, 18.112], [-3.252, 4.805, 18.086], [2.343, 5.51, 19.025], [-4.943, 4.453, 19.011], [0.303, 3.376, 18.977], [-2.8, 6.505, 18.97], [-5.387, 7.019, 19.641], [-0.211, 5.989, 19.623], [-7.542, 4.969, 19.588], [-2.355, 3.944, 19.568], [-3.682, 7.425, 20.484], [-2.673, 2.26, 20.497], [-5.827, 5.302, 20.488], [-0.634, 4.264, 20.45], [1.064, 4.688, 21.305], [-1.992, 7.745, 21.395], [-0.951, 2.573, 21.374], [-4.098, 5.715, 21.313], [-4.621, 8.31, 21.978], [-3.579, 3.109, 22.003], [-6.681, 6.213, 21.955], [-1.477, 5.158, 21.95], [1.936, 3.8, 22.802], [-1.128, 6.852, 22.88], [-0.059, 1.695, 22.853], [-3.191, 4.832, 22.812]]}, "structure_relaxed_in_r2scan": {"lattice_angstrom": [[4.154, 4.154, 0.0], [-8.308, 4.154, 0.0], [-4.475, -0.157, 41.654]], "species": ["O", "O", "O", "O", "O", "O", "O", "O", "Ru", "Ru", "Ru", "Ru", "O", "O", "O", "O", "O", "O", "O", "O", "Ga", "Ga", "As", "Ga", "O", "As", "As", "As", "In", "In", "In", "As", "As", "As", "Ga", "Ga", "Ga", "As", "As", "As", "In", "In", "In", "As", "As", "As", "Ga", "Ga", "Ga", "As", "As", "As", "In", "In", "In", "As", "As", "As", "Ga", "Ga", "Ga", "As", "As", "As", "In", "In", "In", "O", "As", "O", "As", "As", "Ga", "Ga", "Ga", "O", "O", "O", "O", "O", "O", "O", "O", "Ru", "Ru", "Ru", "Ru", "O", "O", "O", "O", "O", "O", "O", "O", "Ru", "Ru", "Ru", "Ru", "O", "O", "O", "O", "O", "O", "O", "O", "Ru", "Ru", "Ru", "Ru", "O", "O", "O", "O", "O", "O", "O", "O", "Ru", "Ru", "Ru", "Ru", "O", "O", "O", "O", "O", "O", "O", "O", "Ru", "Ru", "Ru", "Ru"], "cartesian_positions_angstrom": [[-5.629, 5.635, -17.96], [-2.528, 2.457, -17.94], [-3.558, 7.708, -17.944], [-0.394, 4.6, -17.936], [-5.182, 3.106, -17.378], [2.176, 4.043, -17.273], [-2.979, 5.069, -17.322], [0.096, 1.97, -17.29], [-3.45, 3.304, -16.492], [-1.21, 5.54, -16.483], [1.833, 2.295, -16.482], [-0.232, 0.238, -16.469], [-1.691, 3.774, -15.766], [-6.834, 4.748, -15.526], [-4.674, 6.753, -15.586], [0.439, 5.807, -15.355], [-4.192, 4.309, -14.806], [-2.176, 6.295, -14.746], [0.993, 3.09, -14.746], [-1.038, 1.052, -14.658], [-0.786, 2.839, -14.494], [-5.932, 3.895, -14.164], [-3.858, 5.965, -14.226], [1.426, 4.758, -14.176], [-1.643, 3.647, -13.087], [-5.395, 4.208, -11.827], [1.238, 4.335, -11.71], [-1.218, 4.119, -11.465], [1.956, 2.033, -10.447], [-2.122, 6.426, -10.361], [-2.123, 2.061, -10.023], [-4.225, 6.262, -8.77], [0.053, 1.997, -8.597], [-0.118, 6.266, -8.576], [-4.166, 4.208, -7.302], [0.037, -0.067, -7.27], [0.01, 4.145, -7.274], [-6.214, 4.156, -5.906], [2.098, 4.149, -5.926], [-2.086, 4.157, -5.935], [-2.077, 6.231, -4.323], [2.077, 2.077, -4.323], [-2.077, 2.077, -4.323], [0.0, 6.231, -2.726], [-4.154, 6.231, -2.726], [0.0, 2.077, -2.726], [-4.154, 4.154, -1.363], [0.0, 0.0, -1.363], [0.0, 4.154, -1.363], [-6.231, 4.154, 0.0], [2.077, 4.154, 0.0], [-2.077, 4.154, 0.0], [-2.077, 6.231, 1.597], [2.077, 2.077, 1.597], [-2.077, 2.077, 1.597], [0.0, 6.231, 3.195], [-4.154, 6.231, 3.195], [0.0, 2.077, 3.195], [-4.154, 4.154, 4.557], [0.0, 0.0, 4.557], [0.0, 4.154, 4.557], [-6.236, 4.204, 5.952], [2.085, 4.145, 5.916], [-2.081, 4.138, 5.893], [-2.18, 6.209, 7.441], [-1.613, 2.074, 7.416], [1.941, 2.141, 7.616], [0.102, 2.246, 8.462], [-4.214, 6.094, 9.143], [-2.77, 1.942, 9.242], [-0.438, 6.162, 9.459], [2.63, 5.264, 10.654], [-4.612, 4.129, 10.808], [-0.602, 4.403, 11.184], [-3.635, 7.16, 11.316], [1.22, 4.641, 11.613], [-0.97, 2.59, 11.544], [-1.978, 7.75, 11.76], [-4.132, 5.539, 11.978], [-4.683, 8.392, 12.291], [-3.579, 3.102, 12.264], [-6.646, 6.196, 12.33], [-1.507, 5.154, 12.609], [1.924, 3.633, 13.343], [0.077, 1.791, 13.348], [-1.012, 6.929, 13.428], [-3.263, 4.641, 13.48], [2.443, 5.414, 14.127], [-2.766, 6.428, 14.27], [0.248, 3.455, 14.336], [-4.962, 4.463, 14.374], [-7.482, 4.972, 14.836], [-5.451, 7.004, 14.838], [-0.163, 5.987, 14.872], [-2.288, 3.834, 14.91], [-3.717, 7.382, 15.693], [-2.596, 2.122, 15.708], [-5.835, 5.357, 15.804], [-0.603, 4.293, 15.806], [1.136, 4.619, 16.651], [-2.025, 7.764, 16.635], [-0.934, 2.549, 16.641], [-4.086, 5.697, 16.64], [-4.589, 8.263, 17.181], [-3.52, 3.047, 17.186], [-6.673, 6.198, 17.281], [-1.479, 5.162, 17.241], [2.024, 3.755, 18.139], [-1.094, 6.876, 18.093], [-0.08, 1.646, 18.134], [-3.195, 4.771, 18.094], [2.358, 5.471, 19.019], [-4.911, 4.434, 18.993], [0.294, 3.37, 18.993], [-2.809, 6.486, 18.98], [-5.407, 7.015, 19.604], [-0.239, 5.994, 19.592], [-7.488, 4.917, 19.601], [-2.32, 3.914, 19.59], [-3.684, 7.352, 20.481], [-2.678, 2.206, 20.474], [-5.767, 5.292, 20.479], [-0.601, 4.27, 20.464], [1.118, 4.635, 21.325], [-1.982, 7.738, 21.371], [-0.955, 2.56, 21.376], [-4.047, 5.641, 21.361], [-4.588, 8.271, 21.946], [-3.553, 3.054, 21.978], [-6.666, 6.192, 21.94], [-1.462, 5.151, 21.973], [1.97, 3.783, 22.785], [-1.116, 6.863, 22.868], [-0.06, 1.664, 22.842], [-3.172, 4.762, 22.855]]}}, {"contact_face": "(100)", "contact_strains_percent": [3.7, -0.3], "area_angstrom2": 86.3, "formula": "As40Ga28In20O84Ru35", "electron_barrier_eV": 0.39, "hole_barrier_eV": 0.12, "interface_energy_J_per_m2": -1.18, "rough_electron_barriers_at_the_semiconductors_upper_and_lower_faces_from_the_field_in_its_middle_eV": [0.68, 0.1], "k_mesh": [4, 4, 1], "largest_force_eV_per_angstrom": 0.078, "relaxation_settled": true, "thickest_mixed_layer_angstrom": 2.6, "contact_atoms": 119, "contact_atoms_over_3.6_angstrom_from_the_semiconductors": 61, "structure_from_the_learned_potential": {"lattice_angstrom": [[4.154, 8.308, 0.0], [-8.308, 4.154, 0.0], [-0.889, -4.218, 39.989]], "species": ["O", "O", "O", "O", "O", "O", "O", "O", "O", "O", "O", "O", "Ru", "Ru", "Ru", "Ru", "Ru", "Ru", "O", "O", "O", "Ga", "O", "O", "O", "O", "O", "O", "O", "O", "O", "Ga", "Ga", "Ga", "Ga", "Ga", "Ga", "As", "As", "As", "As", "As", "In", "In", "In", "In", "In", "As", "As", "As", "As", "As", "Ga", "Ga", "Ga", "Ga", "Ga", "As", "As", "As", "As", "As", "In", "In", "In", "In", "In", "As", "As", "As", "As", "As", "Ga", "Ga", "Ga", "Ga", "Ga", "As", "As", "As", "As", "As", "In", "In", "In", "In", "In", "As", "As", "As", "As", "As", "Ga", "Ga", "Ga", "Ga", "Ga", "As", "As", "As", "As", "As", "In", "In", "In", "In", "In", "As", "As", "As", "As", "As", "Ga", "O", "Ga", "Ga", "Ga", "Ga", "O", "O", "O", "O", "O", "O", "O", "O", "O", "O", "O", "Ru", "Ru", "Ru", "Ru", "Ru", "Ga", "O", "O", "O", "O", "O", "O", "O", "O", "O", "O", "O", "O", "Ru", "Ru", "Ru", "Ru", "Ru", "Ru", "O", "O", "O", "O", "O", "O", "O", "O", "O", "O", "O", "O", "Ru", "Ru", "Ru", "Ru", "Ru", "Ru", "O", "O", "O", "O", "O", "O", "O", "O", "O", "O", "O", "O", "Ru", "Ru", "Ru", "Ru", "Ru", "Ru", "O", "O", "O", "O", "O", "O", "O", "O", "O", "O", "O", "O", "Ru", "Ru", "Ru", "Ru", "Ru", "Ru"], "cartesian_positions_angstrom": [[-0.696, 4.362, -17.442], [-3.491, 5.703, -17.436], [-6.217, 7.077, -17.424], [-1.383, 9.881, -17.363], [-4.126, 11.312, -17.375], [1.371, 8.522, -17.375], [-3.802, 8.476, -17.015], [-0.361, 1.604, -16.998], [-3.109, 2.998, -17.017], [-1.079, 7.081, -16.951], [-5.877, 4.318, -16.964], [1.802, 5.869, -16.779], [-2.134, 1.55, -16.18], [-2.886, 6.981, -16.16], [-4.859, 2.868, -16.118], [-7.643, 4.294, -16.103], [-5.529, 8.28, -16.12], [-0.149, 5.579, -16.104], [0.962, 4.14, -15.274], [-1.883, 5.545, -15.099], [2.96, 8.37, -15.062], [2.222, 6.692, -15.079], [-2.4, 11.302, -15.006], [-4.502, 7.002, -14.947], [-2.3, 8.323, -14.816], [-4.246, 4.109, -14.651], [-4.904, 9.566, -14.619], [0.47, 9.62, -14.529], [0.478, 6.776, -14.482], [-7.111, 5.489, -14.442], [-1.319, 2.769, -14.195], [-0.658, 8.193, -14.035], [-2.546, 4.254, -14.0], [0.629, 3.002, -13.893], [-5.893, 4.263, -13.779], [-3.893, 8.319, -13.632], [-2.029, 1.085, -13.577], [-6.189, 8.089, -12.109], [-2.047, 8.295, -11.928], [2.983, 8.389, -11.641], [-2.949, 4.155, -11.583], [-5.418, 4.156, -11.457], [1.958, 6.161, -10.599], [-2.186, 6.303, -10.206], [-6.202, 6.359, -10.181], [-2.053, 10.268, -10.194], [-2.139, 1.986, -10.144], [-4.267, 10.357, -8.8], [0.014, 6.217, -8.775], [0.004, 2.121, -8.637], [-0.03, 10.337, -8.549], [-4.177, 6.299, -8.534], [-4.158, 4.167, -7.239], [-4.149, 8.39, -7.263], [-0.012, -0.03, -7.364], [0.028, 4.185, -7.302], [0.022, 8.244, -7.273], [-6.264, 4.144, -5.934], [2.082, 4.175, -5.91], [2.101, 8.291, -5.931], [-2.054, 4.161, -5.924], [-2.063, 8.307, -5.916], [-2.077, 10.385, -4.323], [-6.231, 6.231, -4.323], [2.077, 6.231, -4.323], [-2.077, 2.077, -4.323], [-2.077, 6.231, -4.323], [-4.154, 2.077, -2.726], [-4.154, 6.231, -2.726], [-4.154, 10.385, -2.726], [0.0, 2.077, -2.726], [0.0, 6.231, -2.726], [-4.154, 4.154, -1.363], [-4.154, 8.308, -1.363], [0.0, 0.0, -1.363], [0.0, 4.154, -1.363], [0.0, 8.308, -1.363], [-6.231, 4.154, 0.0], [2.077, 4.154, 0.0], [2.077, 8.308, 0.0], [-2.077, 4.154, 0.0], [-2.077, 8.308, 0.0], [-2.077, 10.385, 1.597], [-6.231, 6.231, 1.597], [2.077, 6.231, 1.597], [-2.077, 2.077, 1.597], [-2.077, 6.231, 1.597], [-4.154, 2.077, 3.195], [-4.154, 6.231, 3.195], [-4.154, 10.385, 3.195], [0.0, 2.077, 3.195], [0.0, 6.231, 3.195], [-4.154, 4.154, 4.557], [-4.154, 8.308, 4.557], [0.0, 0.0, 4.557], [0.0, 4.154, 4.557], [0.0, 8.308, 4.557], [-6.259, 4.183, 5.961], [2.081, 4.037, 5.945], [2.093, 8.277, 5.844], [-2.072, 4.175, 5.871], [-2.084, 8.241, 5.956], [2.222, 6.19, 7.404], [-1.948, 2.05, 7.389], [-2.32, 10.358, 7.499], [-2.139, 6.142, 7.636], [-6.241, 6.171, 7.793], [-4.186, 2.216, 8.755], [0.177, 6.454, 8.981], [-0.136, 2.69, 9.078], [-4.251, 10.595, 9.232], [-4.079, 5.719, 9.386], [0.005, 8.551, 10.172], [-3.682, 7.036, 10.516], [-4.502, 8.643, 10.7], [-0.825, 1.369, 10.974], [-3.863, 2.959, 11.02], [0.9, 5.484, 11.078], [1.404, 9.558, 11.318], [2.079, 4.102, 11.336], [4.057, 8.08, 11.499], [-0.837, 5.235, 11.545], [-1.419, 10.978, 11.598], [-0.872, 8.348, 11.834], [-5.777, 5.637, 12.025], [-3.127, 4.207, 12.068], [1.723, 6.848, 12.052], [-3.762, 9.582, 12.146], [-0.301, 2.651, 12.22], [-1.948, 9.774, 12.896], [-6.748, 6.921, 12.922], [-4.737, 11.134, 12.915], [-1.307, 4.232, 12.987], [0.789, 8.341, 12.993], [-4.127, 5.513, 13.044], [-4.966, 7.149, 13.759], [0.528, 4.31, 13.787], [-0.173, 9.843, 13.803], [-2.298, 5.704, 13.818], [2.567, 8.458, 13.805], [-2.989, 11.198, 13.821], [-7.417, 5.694, 14.258], [-2.56, 8.477, 14.241], [0.144, 7.091, 14.269], [-5.383, 9.881, 14.267], [-1.936, 2.94, 14.291], [-4.737, 4.253, 14.311], [-3.714, 2.802, 15.165], [-1.628, 6.992, 15.145], [-6.492, 4.189, 15.159], [-4.368, 8.388, 15.125], [-0.927, 1.437, 15.128], [1.15, 5.598, 15.127], [-5.494, 2.717, 16.029], [-3.4, 6.9, 16.005], [-8.259, 4.117, 16.014], [-6.156, 8.284, 15.987], [-2.696, 1.341, 16.01], [-0.629, 5.505, 15.997], [-3.061, 4.106, 16.455], [-0.971, 8.273, 16.462], [-5.828, 5.494, 16.451], [-3.744, 9.66, 16.452], [-0.278, 2.737, 16.435], [1.793, 6.889, 16.456], [-4.05, 5.591, 17.311], [-1.972, 9.74, 17.342], [-6.811, 6.982, 17.302], [-4.742, 11.134, 17.329], [-1.276, 4.206, 17.306], [0.805, 8.36, 17.331], [-0.19, 9.835, 18.206], [-2.277, 5.669, 18.186], [-2.967, 11.219, 18.208], [-5.04, 7.062, 18.184], [2.577, 8.452, 18.209], [0.497, 4.294, 18.18], [-4.694, 4.306, 18.637], [-2.619, 8.434, 18.635], [-7.455, 5.692, 18.629], [-5.391, 9.827, 18.623], [-1.918, 2.922, 18.634], [0.143, 7.055, 18.626], [-3.697, 2.835, 19.507], [-1.63, 6.95, 19.5], [-6.466, 4.218, 19.513], [-4.395, 8.353, 19.494], [-0.916, 1.454, 19.51], [1.139, 5.585, 19.494], [-5.48, 2.732, 20.382], [-3.397, 6.888, 20.39], [-8.233, 4.132, 20.38], [-6.165, 8.284, 20.362], [-2.694, 1.37, 20.371], [-0.633, 5.488, 20.395], [-3.051, 4.119, 20.832], [-0.973, 8.25, 20.787], [-5.831, 5.528, 20.836], [-3.759, 9.646, 20.805], [-0.262, 2.731, 20.844], [1.801, 6.891, 20.789], [-4.041, 5.595, 21.711], [-1.977, 9.702, 21.664], [-6.78, 7.029, 21.675], [-4.738, 11.132, 21.671], [-1.293, 4.193, 21.727], [0.803, 8.362, 21.647]]}, "structure_relaxed_in_r2scan": {"lattice_angstrom": [[4.154, 8.308, 0.0], [-8.308, 4.154, 0.0], [-0.872, -4.228, 39.979]], "species": ["O", "O", "O", "O", "O", "O", "O", "O", "O", "O", "O", "O", "Ru", "Ru", "Ru", "Ru", "Ru", "Ru", "O", "O", "O", "Ga", "O", "O", "O", "O", "O", "O", "O", "O", "O", "Ga", "Ga", "Ga", "Ga", "Ga", "Ga", "As", "As", "As", "As", "As", "In", "In", "In", "In", "In", "As", "As", "As", "As", "As", "Ga", "Ga", "Ga", "Ga", "Ga", "As", "As", "As", "As", "As", "In", "In", "In", "In", "In", "As", "As", "As", "As", "As", "Ga", "Ga", "Ga", "Ga", "Ga", "As", "As", "As", "As", "As", "In", "In", "In", "In", "In", "As", "As", "As", "As", "As", "Ga", "Ga", "Ga", "Ga", "Ga", "As", "As", "As", "As", "As", "In", "In", "In", "In", "In", "As", "As", "As", "As", "As", "Ga", "O", "Ga", "Ga", "Ga", "Ga", "O", "O", "O", "O", "O", "O", "O", "O", "O", "O", "O", "Ru", "Ru", "Ru", "Ru", "Ru", "Ga", "O", "O", "O", "O", "O", "O", "O", "O", "O", "O", "O", "O", "Ru", "Ru", "Ru", "Ru", "Ru", "Ru", "O", "O", "O", "O", "O", "O", "O", "O", "O", "O", "O", "O", "Ru", "Ru", "Ru", "Ru", "Ru", "Ru", "O", "O", "O", "O", "O", "O", "O", "O", "O", "O", "O", "O", "Ru", "Ru", "Ru", "Ru", "Ru", "Ru", "O", "O", "O", "O", "O", "O", "O", "O", "O", "O", "O", "O", "Ru", "Ru", "Ru", "Ru", "Ru", "Ru"], "cartesian_positions_angstrom": [[-0.696, 4.372, -17.441], [-3.49, 5.715, -17.426], [-6.244, 7.113, -17.421], [-1.4, 9.903, -17.363], [-4.132, 11.315, -17.362], [1.374, 8.544, -17.389], [-3.824, 8.451, -17.003], [-0.367, 1.616, -17.013], [-3.114, 3.009, -17.021], [-1.068, 7.095, -16.966], [-5.889, 4.358, -16.998], [1.79, 5.911, -16.765], [-2.137, 1.554, -16.189], [-2.868, 6.96, -16.156], [-4.877, 2.907, -16.179], [-7.647, 4.314, -16.129], [-5.567, 8.306, -16.136], [-0.153, 5.583, -16.104], [0.938, 4.146, -15.256], [-1.889, 5.508, -15.121], [2.97, 8.379, -15.062], [2.216, 6.714, -15.036], [-2.413, 11.298, -15.028], [-4.502, 7.037, -15.0], [-2.278, 8.292, -14.807], [-4.25, 4.103, -14.684], [-4.917, 9.577, -14.626], [0.503, 9.606, -14.484], [0.466, 6.785, -14.487], [-7.092, 5.492, -14.475], [-1.34, 2.725, -14.242], [-0.645, 8.206, -13.997], [-2.557, 4.212, -14.018], [0.604, 2.975, -13.902], [-5.89, 4.255, -13.802], [-3.882, 8.345, -13.661], [-2.013, 1.054, -13.55], [-6.206, 8.063, -12.126], [-2.051, 8.292, -11.918], [3.012, 8.361, -11.622], [-2.925, 4.137, -11.592], [-5.401, 4.135, -11.476], [1.955, 6.138, -10.593], [-2.184, 6.293, -10.208], [-6.197, 6.335, -10.188], [-2.05, 10.264, -10.184], [-2.139, 1.964, -10.152], [-4.271, 10.358, -8.788], [0.014, 6.199, -8.766], [0.001, 2.119, -8.639], [-0.02, 10.317, -8.541], [-4.175, 6.304, -8.534], [-4.157, 4.161, -7.251], [-4.147, 8.391, -7.258], [-0.018, -0.025, -7.359], [0.029, 4.173, -7.292], [0.017, 8.226, -7.268], [-6.263, 4.146, -5.945], [2.084, 4.175, -5.912], [2.096, 8.29, -5.932], [-2.057, 4.16, -5.93], [-2.065, 8.306, -5.917], [-2.077, 10.385, -4.323], [-6.231, 6.231, -4.323], [2.077, 6.231, -4.323], [-2.077, 2.077, -4.323], [-2.077, 6.231, -4.323], [-4.154, 2.077, -2.726], [-4.154, 6.231, -2.726], [-4.154, 10.385, -2.726], [0.0, 2.077, -2.726], [0.0, 6.231, -2.726], [-4.154, 4.154, -1.363], [-4.154, 8.308, -1.363], [0.0, 0.0, -1.363], [0.0, 4.154, -1.363], [0.0, 8.308, -1.363], [-6.231, 4.154, 0.0], [2.077, 4.154, 0.0], [2.077, 8.308, 0.0], [-2.077, 4.154, 0.0], [-2.077, 8.308, 0.0], [-2.077, 10.385, 1.597], [-6.231, 6.231, 1.597], [2.077, 6.231, 1.597], [-2.077, 2.077, 1.597], [-2.077, 6.231, 1.597], [-4.154, 2.077, 3.195], [-4.154, 6.231, 3.195], [-4.154, 10.385, 3.195], [0.0, 2.077, 3.195], [0.0, 6.231, 3.195], [-4.154, 4.154, 4.557], [-4.154, 8.308, 4.557], [0.0, 0.0, 4.557], [0.0, 4.154, 4.557], [0.0, 8.308, 4.557], [-6.256, 4.19, 5.948], [2.086, 4.054, 5.944], [2.084, 8.288, 5.84], [-2.074, 4.16, 5.861], [-2.09, 8.252, 5.953], [2.203, 6.217, 7.413], [-1.985, 2.046, 7.414], [-2.344, 10.374, 7.496], [-2.107, 6.135, 7.595], [-6.268, 6.179, 7.756], [-4.22, 2.234, 8.795], [0.148, 6.429, 9.005], [-0.134, 2.654, 9.071], [-4.269, 10.626, 9.219], [-4.083, 5.774, 9.317], [-0.017, 8.536, 10.19], [-3.656, 7.094, 10.41], [-4.504, 8.688, 10.707], [-0.811, 1.37, 11.0], [-3.813, 2.91, 11.069], [0.946, 5.5, 11.108], [1.428, 9.553, 11.345], [2.11, 4.124, 11.41], [4.121, 8.123, 11.592], [-0.758, 5.388, 11.713], [-1.355, 11.044, 11.741], [-0.859, 8.395, 11.881], [-5.721, 5.685, 12.015], [-3.065, 4.218, 12.047], [1.778, 6.871, 12.082], [-3.718, 9.627, 12.128], [-0.27, 2.693, 12.216], [-1.936, 9.775, 12.936], [-6.729, 6.92, 12.978], [-4.707, 11.148, 12.952], [-1.283, 4.234, 13.015], [0.797, 8.321, 13.033], [-4.111, 5.481, 13.05], [-4.954, 7.121, 13.805], [0.54, 4.296, 13.839], [-0.17, 9.827, 13.858], [-2.303, 5.684, 13.863], [2.578, 8.449, 13.85], [-2.971, 11.199, 13.872], [-7.417, 5.694, 14.267], [-2.558, 8.478, 14.23], [0.151, 7.069, 14.274], [-5.37, 9.872, 14.27], [-1.929, 2.931, 14.287], [-4.725, 4.233, 14.318], [-3.698, 2.8, 15.192], [-1.622, 6.983, 15.154], [-6.475, 4.186, 15.182], [-4.363, 8.38, 15.142], [-0.92, 1.44, 15.143], [1.166, 5.598, 15.148], [-5.484, 2.707, 16.063], [-3.385, 6.892, 16.046], [-8.238, 4.122, 16.061], [-6.145, 8.284, 16.021], [-2.684, 1.34, 16.053], [-0.619, 5.507, 16.026], [-3.049, 4.107, 16.455], [-0.962, 8.275, 16.446], [-5.809, 5.498, 16.443], [-3.733, 9.66, 16.444], [-0.264, 2.747, 16.429], [1.809, 6.892, 16.456], [-4.037, 5.592, 17.322], [-1.965, 9.733, 17.351], [-6.801, 6.977, 17.314], [-4.729, 11.132, 17.341], [-1.264, 4.211, 17.315], [0.807, 8.356, 17.344], [-0.182, 9.829, 18.231], [-2.266, 5.667, 18.217], [-2.961, 11.215, 18.236], [-5.035, 7.057, 18.212], [2.579, 8.442, 18.236], [0.507, 4.29, 18.203], [-4.678, 4.309, 18.619], [-2.613, 8.423, 18.62], [-7.449, 5.692, 18.613], [-5.384, 9.814, 18.613], [-1.906, 2.916, 18.616], [0.14, 7.044, 18.62], [-3.682, 2.838, 19.502], [-1.63, 6.946, 19.513], [-6.452, 4.221, 19.509], [-4.39, 8.341, 19.504], [-0.908, 1.451, 19.5], [1.144, 5.576, 19.503], [-5.464, 2.741, 20.393], [-3.397, 6.874, 20.417], [-8.224, 4.132, 20.388], [-6.158, 8.282, 20.381], [-2.682, 1.37, 20.38], [-0.627, 5.485, 20.414], [-3.041, 4.109, 20.824], [-0.966, 8.261, 20.775], [-5.827, 5.514, 20.833], [-3.741, 9.657, 20.777], [-0.255, 2.73, 20.825], [1.808, 6.899, 20.764], [-4.04, 5.579, 21.735], [-1.962, 9.736, 21.651], [-6.778, 7.025, 21.679], [-4.732, 11.131, 21.669], [-1.278, 4.191, 21.734], [0.813, 8.372, 21.639]]}}], "notes_on_the_results": {"notes": ["at electron barriers under 0.17 eV the Fermi level is inside r²SCAN's own conduction band, whose electrons may hold the barrier up", "at hole barriers under 0.05 eV the Fermi level is inside r²SCAN's own valence band, whose holes may hold the barrier up", "in all of its cells the two crystals have mixed, so the interface isn't abrupt: the barrier there is that of the mixed layer found, and not of the contact's own crystal and face, and the interface energy includes the heat of that reaction, as far as this thin cell and short search let it go", "the search could add or remove atoms at the chemical potentials given, as if from a reservoir, and the interface energy includes what that gained; had the two crystals been their only source, with pure elements left over or the alloy's proportions shifted, the same cells would give 0.11 J/m², or less if those elements reacted in turn", "along (001) this ordered alloy is a stack of pure planes, and the search tried only three of each face's four endings, so which parent compound's layer meets the contact, and a surplus of up to a plane, may come from that limit or from only a slight preference", "the calculated gap is 0.2 to 0.4 eV narrower than the measured one"]}, "run_times": ["structure search with the learned potential PET-MAD, 4 runs (135 to 207 atoms): 801 to 1,167 s each on 16 vCPUs (AMD EPYC).", "r²SCAN relaxation in our DFT code, 2 runs (135 to 207 atoms): 303 to 509 s each on 16 vCPUs (AMD EPYC).", "r²SCAN single point in our DFT code (135 atoms): 868 s on 16 vCPUs (AMD EPYC).", "r²SCAN single point in our DFT code (207 atoms): 520 s on 60 vCPUs (AMD EPYC)."]}